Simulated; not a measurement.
{"formula": "Y3ScSb2", "space_group": "Ibam", "property": "Bader charges", "method": {"name": "r²SCAN+rVV10, with Bader's analysis of the density", "program": "our DFT code", "known_error": "In our tests on over 100 crystals, our DFT code's and VASP's mean charges of an element differed by 0.01 e in the median, and by about 0.3 e at most, in perchlorates, where our DFT code's match a calculation with all the electrons."}, "notes": ["Sites are numbered by element in the order of the structure's list, and are given only where an element's atoms differ by 0.05 e or more.", "A Bader charge is not an oxidation state: in a salt it's usually smaller, and in an alloy it also counts how the atoms share the space.", "Our own script averages the atoms' charges, and gives any maximum of the density on a bond between two like atoms of a non-metal or metalloid to those atoms.", "Electrons between the atoms, as in an electride, count as an atom's unless the density has a maximum there.", "The values leave out spin–orbit coupling."], "caution": "Some of these results are doubtful; see the notes after them.", "structure": {"cell": {"a": 6.209, "b": 16.628, "c": 6.217}, "sites": [["Y", "4a", 0, 0, 0.25], ["Y", "8j", 0.2497, 0.1756, 0], ["Sc", "4b", 0.5, 0, 0.25], ["Sb", "8j", 0.2442, 0.3635, 0]], "relaxed_in": "r²SCAN+rVV10", "starting_structure": "a calculated one from the Alexandria database"}, "values": {"mean_charges_e": {"Y": 1.3, "Sc": null, "Sb": -2.18}, "charges_of_unlike_sites_e": {"Y1": 0.95, "Y2": 1.48}, "mean_basin_volumes_Å3": {"Y": 19.1, "Sc": 16.7, "Sb": 41.4}, "electrons_outside_the_atoms_per_formula_unit": null}, "ground_state": {"method": "r²SCAN+rVV10", "program": "our DFT code", "energy_above_hull_meV_per_atom": 13, "magnetic_order": "ferromagnetic", "kind_of_order_is_decided_in_this_method": false}, "notes_on_the_results": {"notes": ["The density has maxima away from the nuclei, whose 0.46 electrons per formula unit belong to no atom.", "Some are so faint that a small change of the density could remove them. Sc has +0.91 e with them and about +0.72 without, so its charge is not settled.", "The basins leave out 2% of the cell, where the density is under 0.001 electrons per bohr³ or belongs to no atom.", "The remaining notes are on the crystal's structure and ground state.", "The magnetic order is undecided, since the lowest states are too close to rank with confidence. DFT often gives a metal weak moments that the real one lacks, so this one's may not be real."]}, "run_times": {"this_property": ["Our DFT code, r²SCAN+rVV10 single point with Bader charges (12 atoms, 256 k-points, spin-polarised): 61 s on 16 vCPUs (AMD EPYC)."]}}